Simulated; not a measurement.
{"formula": "Sc4IrCu2Al", "space_group": "R-3m", "property": "Mössbauer parameters", "of": {"nucleus": "193Ir"}, "method": {"name": "r²SCAN", "program": "dft", "known_error": "These runs use's own PAW data, which differ from the ground state's."}, "notes": ["Spin–orbit coupling is left out, which can move the gradients at and beside Ir. In our tests it moved some heavy elements' by next to nothing, and Bi's in Bi₂Se₃ by over half."], "structure": {"cell": {"a": 4.619, "c": 22.794}, "sites": [["Sc", "6c", 0, 0, 0.1185], ["Sc", "6c", 0, 0, 0.3702], ["Ir", "3a", 0, 0, 0], ["Cu", "6c", 0, 0, 0.241], ["Al", "3b", 0, 0, 0.5]], "relaxed_in": "r²SCAN", "starting_structure": "a calculated one from the Alexandria database"}, "values": {"sites": {"Ir": {"isomer_shift_mm_per_s": 2.51, "quadrupole_splitting_mm_per_s": 0.32, "Vzz_1e21_V_per_m2": 2.07, "asymmetry": 0, "Vzz_axis": "along c (towards a neighbouring Sc)"}}}, "ground_state": {"method": "r²SCAN", "program": "dft", "energy_above_hull_meV_per_atom": 14, "magnetic_order": "none"}, "notes_on_the_results": {"notes": ["The parameters are for atoms at rest. Velocities are for the γ ray of 73 keV. The splitting has the sign of eQVzz, for the ground level's tabulated quadrupole moment Q of +751 mb (Stone, IAEA, INDC(NDS)-0833, 2021).", "By Löwdin's projections in the DFT code, Ir's d orbitals hold 8.18 electrons, and dxy + dx²−y² − (dxz + dyz)/2 − dz² is +0.04, with z along the axis of Vzz. These counts move charge from anions to cations, so they compare only between sites with like neighbours, and to about 0.03 electron. A positive imbalance makes Vzz more positive, but uneven p orbitals, which aren't counted, often outweigh it.", "The isomer shift is against Ir metal, from the density at the nucleus by a straight line that is fitted to the measured shifts of 7 sites. So few sites make the known error itself unsure, and five of them are complex ions, which we calculated in salts of our own choice."]}, "run_times": {"this_property": ["r²SCAN single point with electric field gradients (8 atoms, 2,916 k-points): 77 s on 4 vCPUs (Intel Xeon).", "r²SCAN single point with electric field gradients on a coarser k-mesh as a check (8 atoms, 1,372 k-points): 47 s on 4 vCPUs (Intel Xeon).", "r²SCAN single point (8 atoms, 784 k-points): 20 s on 4 vCPUs (AMD EPYC).", "Together these used 9.6 vCPU-minutes."]}}